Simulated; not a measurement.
{"formula": "Ni4TiGeO8", "space_group": "F-43m", "property": "lattice thermal conductivity", "of": {"temperature_K": 300}, "method": {"name": "the phonons' Boltzmann equation with three-phonon, four-phonon and isotope scattering but none by spins, and wave-like tunnelling between branches, on forces from r²SCAN+U", "program": "The DFT code, phono3py 4.13 and FourPhonon 1.3, with our own scripts for the force constants", "known_error": "In our test of r²SCAN near 300 K on 44 crystals that are bonded in three dimensions, it lay typically 13% above single crystals' measured values and 50% above polycrystals', and one in ten was off by a factor of 2. None of those was a metal or a magnet, or held hydrogen."}, "notes": ["The conductivity is a mean over directions, for the perfect lattice as it is at 0 K, whether or not that survives to this temperature.", "The force constants were fitted to the forces in 28 randomly displaced supercells, with Born charges found by perturbation theory with PBEsol+U, on the crystal as relaxed in that, with a U of 6.2 eV on Ni.", "The strongest bonds set the cubic forces' share, which says little of a loosely held atom.", "The carriers' medians are weighted by the heat that each mode carries, and that of the free path needn't be the product of the other two. These medians follow whichever modes still carry the heat, so more scattering can raise them.", "Branches are counted from the lowest at each wavevector.", "The phonons' mesh has 729 wavevectors, and a listed mode's share of the heat is that of all its equivalent wavevectors together. The modes nearest Γ also stand for the longer waves that the mesh misses, so their shares, and those of the lowest frequencies, depend on the mesh.", "Tunnelling between branches is in the conductivity, and is left out of the shares of the heat and of the medians.", "The crystal is taken as perfectly ordered, and any mixing of its elements on one kind of site, as in a solid solution, would usually lower the conductivity, and greatly if their masses differ widely.", "An element's sites are numbered in the order in which the structure lists them.", "The heat capacity and the diffusivity too are the vibrations' alone.", "Wavevectors q are in the reciprocal axes of the conventional cell.", "The remaining notes are on the crystal's structure and ground state.", "In our tests on oxides of divalent Mn or Ni, the gap in r²SCAN with a U was mostly too narrow, by up to 1.8 eV.", "r²SCAN+U can choose the wrong magnetic order, or give one to a crystal that really has none."], "values": {"conductivity_W_per_m_K": 26, "isotopically_pure_conductivity_W_per_m_K": 27, "conductivity_in_100_nm_grains_W_per_m_K": 12, "frequency_below_which_heat_is_carried_in_100_nm_grains_cm-1": {"50%": 115, "90%": 236}, "percent_of_heat_by_the_lowest_three_branches_in_100_nm_grains": 72, "lattice_thermal_diffusivity_mm2_per_s": 8.6, "isochoric_heat_capacity_MJ_per_m3_K": 3.06, "heat_carriers": {"median_free_path_nm": 130, "median_speed_km_per_s": 3.7, "median_lifetime_ps": 31, "percent_of_heat_capacity_that_carries_half_the_heat": 0.68}, "frequency_below_which_heat_is_carried_cm-1": {"50%": 75, "90%": 173}, "percent_of_heat_by_frequency_cm-1": {"0 to 50": 22, "50 to 75": 28, "75 to 100": 12, "100 to 125": 17, "125 to 150": 8, "150 to 175": 3, "175 to 200": 3, "200 to 225": 2, "225 to 250": 2, "over 250": 4}, "percent_of_heat_by_branch": {"1": 23, "2": 35, "3": 30, "4": 1, "5": 1, "6": 2, "7 to 42": 9}, "modes_that_carry_the_most_heat": [{"branch": 3, "at": "q = (1/9, 1/9, 1/9)", "equivalent_wavevectors": 8, "frequency_cm-1": 58, "speed_km_per_s": 7.4, "lifetime_ps": 110, "percent_of_heat": 13.0}, {"branch": 2, "at": "q = (2/9, 0, 0)", "equivalent_wavevectors": 6, "frequency_cm-1": 35, "speed_km_per_s": 3.9, "lifetime_ps": 200, "percent_of_heat": 4.8}, {"branch": 1, "at": "q = (2/9, 0, 0)", "equivalent_wavevectors": 6, "frequency_cm-1": 35, "speed_km_per_s": 3.9, "lifetime_ps": 200, "percent_of_heat": 4.8}, {"branch": 2, "at": "q = (2/9, 2/9, 0)", "equivalent_wavevectors": 12, "frequency_cm-1": 50, "speed_km_per_s": 3.9, "lifetime_ps": 110, "percent_of_heat": 4.4}, {"branch": 2, "at": "q = (1/3, 1/9, 1/9)", "equivalent_wavevectors": 24, "frequency_cm-1": 56, "speed_km_per_s": 3.7, "lifetime_ps": 62, "percent_of_heat": 3.9}, {"branch": 3, "at": "q = (1/3, 1/9, 1/9)", "equivalent_wavevectors": 24, "frequency_cm-1": 107, "speed_km_per_s": 6.8, "lifetime_ps": 17, "percent_of_heat": 3.6}, {"branch": 1, "at": "q = (1/9, 1/9, 1/9)", "equivalent_wavevectors": 8, "frequency_cm-1": 29, "speed_km_per_s": 3.6, "lifetime_ps": 120, "percent_of_heat": 3.6}, {"branch": 2, "at": "q = (1/9, 1/9, 1/9)", "equivalent_wavevectors": 8, "frequency_cm-1": 29, "speed_km_per_s": 3.6, "lifetime_ps": 120, "percent_of_heat": 3.6}], "heat_capacity_weighted_anharmonic_linewidth_percent_of_frequency": 1.1, "cubic_forces_at_classical_thermal_displacements_percent_of_harmonic": 16, "four_phonon_percent_of_heat_carrying_phonons_scattering": 3, "tunnelling_percent_of_conductivity": 2}, "structure": {"cell": {"a": 8.298}, "sites": [["Ni", "16e", 0.6256, 0.6256, 0.6256], ["Ti", "4a", 0, 0, 0], ["Ge", "4c", 0.25, 0.25, 0.25], ["O", "16e", 0.3744, 0.3744, 0.3744], ["O", "16e", 0.8723, 0.8723, 0.8723]], "relaxed_in": "r²SCAN+U (U = 2.4 eV on Ni and 1.4 eV on Ti)", "starting_structure": "a calculated one from the Materials Project"}, "ground_state": {"method": "r²SCAN+U", "program": "dft", "energy_above_hull_meV_per_atom": 2, "magnetic_order": "antiferromagnetic"}, "notes_on_the_results": {"notes": ["The forces are those of the antiferromagnetic state that was calculated, at 0 K. Its spins then have less symmetry than the crystal, so the fit averages the force constants over their domains, and misses the harmonic forces by 1.0%. Heat that the spins carry is left out, and so is their scattering of phonons. That scattering would lower the lattice's part, above all where the spins are disordered. In our test at 300 K, MnF₂, MnO and MnTe, and NiO and Fe₂O₃ with a U, came out at 0.7 to 1.4 times their measured conductivities, but Cr₂O₃ at 3.4 times.", "The conductivity would be 3% higher without four-phonon scattering, and unchanged in the relaxation-time approximation.", "Our own correction for the longest sound waves, which phono3py's mesh samples poorly, gives 16% of the conductivity.", "The grains' walls are taken to scatter every phonon. The conductivity in grains includes 0.45 W/(m K) of tunnelling, which was calculated again with the walls' scattering added to the modes' widths.", "By the fitted force constants, the lowest optical mode at Γ is 164 cm⁻¹, with 90% of its kinetic energy on Ni and 10% on O; and the lowest mode of the waves that double the cell, at L, is 114 cm⁻¹, moving the atoms mostly across the wavevector, with 64% of its kinetic energy on Ni and 24% on O (16% on O2). A mode can be low because its atoms are heavy, so these shares needn't show which atom is held most loosely.", "A separate calculation of its harmonic spectrum, by frozen waves, found no imaginary mode at its own wavevectors."]}, "run_times": {"this_property": ["Drawing of randomly displaced supercells: 2 s on 4 vCPUs (AMD EPYC).", "r²SCAN+U single point, 17 runs (spin-polarised): from 25 s (140 atoms, 2 k-points) to 1.8 min (140 atoms, 6 k-points) on 16 vCPUs, summing to 16 min.", "r²SCAN+U single point, 12 runs (spin-polarised): from 51 s (84 atoms, 4 k-points) to 8.0 min (112 atoms, 3 k-points) on 4 vCPUs, summing to 26 min.", "r²SCAN+U single point, 3 runs (140 atoms, spin-polarised): from 4 s (2 k-points) to 6 s (2×2×2 k-mesh) on one H100 GPU, summing to 14 s.", "PBEsol+U single point, 2 runs (28 atoms, spin-polarised): 13 s (36 k-points) and 52 s (150 k-points) on 4 vCPUs.", "PBEsol+U relaxation (28 atoms, 36 k-points, spin-polarised, 5 steps): 13 s on 16 vCPUs (AMD EPYC).", "PBEsol+U single point with band energies (28 atoms, 150 k-points, bands at 65 k-points, spin-polarised): 5 s on one H100 GPU.", "PBEsol+U single point with band energies (28 atoms, 150 k-points, bands at 32 k-points, spin-polarised): 67 s on 4 vCPUs (AMD EPYC 9R45).", "PBEsol+U DFPT permittivity and Born charges with their ground state (28 atoms, 64 k-points, 64-point k-mesh for the field's response in a reduced basis, spin-polarised): 4.7 min on 16 vCPUs (AMD EPYC).", "phono3py and FourPhonon, phonon Boltzmann transport with three-phonon scattering and randomly sampled four-phonon processes, after a fit of force constants to given forces (14 atoms, 729 three-phonon q-points): 1.9 min on 16 vCPUs (AMD EPYC).", "Together these used 8.1 vCPU-hours and 18 s of an H100."]}}